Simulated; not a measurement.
{"formula": "Ti4CrMn5", "space_group": "P4/mmm", "property": "Bader charges", "method": {"name": "r²SCAN, with Bader's analysis of the density", "program": "our DFT code", "known_error": "In our tests on over 100 crystals, our DFT code's and VASP's mean charges of an element differed by 0.01 e in the median, and by about 0.3 e at most, in perchlorates, where our DFT code's match a calculation with all the electrons."}, "notes": ["Sites are numbered by element in the order of the structure's list, and are given only where an element's atoms differ by 0.05 e or more.", "A Bader charge is not an oxidation state: in a salt it's usually smaller, and in an alloy it also counts how the atoms share the space.", "Our own script averages the atoms' charges, and gives any maximum of the density on a bond between two like atoms of a non-metal or metalloid to those atoms.", "Electrons between the atoms, as in an electride, count as an atom's unless the density has a maximum there.", "The remaining notes are on the crystal's structure and ground state.", "r²SCAN puts the magnetic metals Cr, Fe and Co too low in energy beside many of their compounds, so one that has been made can seem unstable, most of all where that element is among its competing phases.", "r²SCAN can give a metal moments that are too large, or that the real one lacks, and can choose the wrong order.", "r²SCAN's large moments on Mn made several metals' volumes over 5% too large in our tests."], "values": {"mean_charges_e": {"Ti": 1.08, "Cr": 0.17, "Mn": -0.9}, "charges_of_unlike_sites_e": {"Mn1": -0.99, "Mn2": -0.57, "Mn3": -1.18}, "mean_basin_volumes_Å3": {"Ti": 10.7, "Cr": 13.4, "Mn": 16.7}}, "structure": {"cell": {"a": 3.015, "c": 15.341}, "sites": [["Ti", "2g", 0, 0, 0.2042], ["Ti", "2g", 0, 0, 0.3961], ["Cr", "1a", 0, 0, 0], ["Mn", "1d", 0.5, 0.5, 0.5], ["Mn", "2h", 0.5, 0.5, 0.0975], ["Mn", "2h", 0.5, 0.5, 0.3001]], "relaxed_in": "r²SCAN", "starting_structure": "a calculated one from the Alexandria database"}, "ground_state": {"method": "r²SCAN", "program": "our DFT code", "energy_above_hull_meV_per_atom": 11, "magnetic_order": "ferrimagnetic"}, "run_times": {"this_property": ["Our DFT code, r²SCAN single point with Bader charges (10 atoms, 676 k-points, spin-polarised): 35 s on 16 vCPUs (AMD EPYC)."]}}